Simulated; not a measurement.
{"material": "amorphous Ta₅₀La₃₅Hf₁₅ oxide", "family": "amorphous high-κ oxides", "design": {"base": "Ta", "second": "Hf", "second_percent": 15, "third": "La", "third_percent": 35, "fourth": null, "fourth_percent": 0, "nitrogen": 0}, "nominal_atomic_percent": {"Hf": 4.88, "La": 11.38, "O": 67.48, "Ta": 16.26}, "method": "One cell of this glass, which learned potentials quenched from the melt and DFT then relaxed. One cell's values scatter about the glass's. Springs kept the hot anions from pairing. So fast a quench leaves more disorder than a real glass has, and the composition may really crystallise or unmix. VASP then calculated the cells in r²SCAN+rVV10 at one k-point, without spin. A cell counts as relaxed if no force is over 0.15 eV/Å. A learned potential proposes how the ions follow a strain or a field, and directions in which it slides are pinned. That can leave one cell's modulus a fifth too high. The moduli are Voigt's averages, an upper bound. Neighbours are counted within 1.32 times the cation's usual distance to its three nearest anions, and their means are over the cations. The mean bond length averages each kind of bond's median. The formation energy is from the elements' crystals and molecules, whose runs had their own cutoff and k-meshes, with no correction. The electrons' responses are plain r²SCAN's. The spectrum is of independent electrons on a finer mesh, with the empty bands raised by HSE06's shift. Tauc's line is fitted where α is 30,000 to 200,000 per cm, and no gap is given where it ends well below the cells' lowest transitions. The index is at 633 nm, from ε∞ in a finite field, with that spectrum's dispersion.", "check_against_measurements": {"summary": "Against measurements on dense films and bulk glasses of oxides and oxynitrides, this method's mean error, and its root-mean-square error in a change, were: density 1% low and 5% (45 cases); Young's modulus 18% low and 21% (29 cases); index 1% high and 3% (34 cases); dielectric constant κ 3% low and 37% (76 cases); Tauc gap 13% low and 23% (31 cases, and 1 with no value). Over amorphous materials of all sorts, they were 1% high and 2% for 50 bond lengths, and 1% high and 13% for 53 coordination numbers. No formation energy or thermal conductivity was compared.", "properties": {"density": {"bar": "met", "least_change_taken_as_resolved": "12%"}, "Young's modulus": {"bar": "missed, with an error in a change of 21% (23% among films), against a bar of 11% and 64% for predicting no change", "least_change_taken_as_resolved": "26%"}, "refractive index": {"bar": "missed, with an error in a change of 4.1% among films, against a bar of 3.5% and 19% for predicting no change", "least_change_taken_as_resolved": "7%"}, "dielectric constant κ": {"bar": "missed, with an error in a change of 37% (45% among films), against a bar of 15% and 90% for predicting no change", "least_change_taken_as_resolved": "57%"}, "Tauc gap": {"bar": "missed, with an error in a change of 23%, against a bar of 9% and 39% for predicting no change", "least_change_taken_as_resolved": "26%"}, "mean bond length": {"bar": "missed, with an error in a change of 2.7% among films, against a bar of 2% and 22% for predicting no change", "least_change_taken_as_resolved": "4%"}, "mean coordination number": {"bar": "missed, with an error in a change of 13% (15% among films), against a bar of 10% and 69% for predicting no change", "least_change_taken_as_resolved": "17%"}}}, "known_limit": "In the comparison with measurements, five of nine films with much La or Zr had a calculated κ of 1.6 to 1.8 times the measured one, though two of LaLuO₃ had a third too little. So a rise in κ that comes from adding either may not be real.", "atoms_in_the_cell": {"Hf": 5, "La": 12, "O": 68, "Ta": 16}, "density_g_per_cm3": 7.519, "youngs_modulus_gpa": 98.398, "mean_coordination": 6.606, "mean_bond_length_angstrom": 2.234, "formation_energy_ev_per_atom": -3.43, "static_dielectric_constant": 20.766, "refractive_index": 2.057, "tauc_gap_ev": 4.861, "bulk_modulus_gpa": 81.007, "shear_modulus_gpa": 37.917, "electronic_dielectric_constant": 4.089, "hse06_gap_between_levels_at_gamma_ev": 4.545, "failures": [], "structure_from_the_learned_potential": {"cubic_cell_side_angstrom": 11.381, "positions_angstrom": {"Hf": [[10.007, 7.468, 2.144], [9.286, 4.628, 0.711], [9.167, 10.105, 8.792], [0.019, 4.521, 3.38], [6.432, 10.365, 6.184]], "La": [[5.374, 2.964, 5.895], [11.222, 2.113, 9.977], [8.912, 7.729, 6.186], [8.565, 2.162, 4.18], [5.05, 6.832, 6.348], [5.729, 9.285, 2.899], [8.562, 10.755, 1.136], [3.549, 5.727, 2.557], [1.487, 7.756, 7.793], [3.079, 0.551, 8.384], [11.103, 10.588, 5.203], [1.119, 5.966, 11.165]], "O": [[10.999, 5.556, 1.653], [3.764, 2.607, 4.321], [7.574, 11.078, 7.784], [10.627, 4.215, 10.782], [8.469, 8.691, 2.081], [1.774, 4.107, 9.701], [11.24, 9.332, 8.687], [4.761, 3.475, 1.218], [7.481, 10.387, 10.26], [1.1, 0.03, 9.825], [7.361, 6.521, 4.944], [1.669, 5.346, 4.067], [5.355, 9.535, 0.524], [9.63, 0.726, 8.74], [0.028, 8.045, 5.953], [9.52, 9.889, 6.702], [6.67, 8.494, 6.9], [1.861, 9.29, 4.288], [2.418, 9.847, 7.067], [7.108, 1.106, 5.871], [4.71, 8.95, 5.127], [2.312, 4.441, 1.117], [8.939, 5.812, 7.613], [9.959, 1.463, 6.157], [7.364, 2.523, 8.681], [7.946, 3.375, 6.356], [5.139, 5.165, 4.574], [3.505, 7.017, 0.295], [0.082, 8.554, 0.914], [10.42, 3.763, 4.963], [3.919, 11.147, 3.763], [10.178, 0.989, 0.586], [1.641, 7.358, 2.599], [3.319, 1.351, 1.829], [9.817, 3.331, 8.125], [4.582, 11.318, 6.37], [3.314, 1.983, 10.311], [0.967, 2.238, 7.64], [7.767, 3.241, 0.607], [10.015, 0.522, 3.289], [1.86, 8.31, 10.14], [3.376, 9.016, 2.082], [5.922, 0.994, 0.28], [8.435, 5.745, 2.378], [5.328, 0.595, 8.928], [1.065, 2.516, 3.355], [7.204, 10.024, 4.449], [10.645, 6.42, 3.999], [7.191, 1.08, 2.523], [11.224, 6.486, 9.155], [11.045, 8.894, 3.348], [1.065, 11.307, 2.643], [6.076, 4.931, 7.52], [3.213, 5.846, 7.946], [1.976, 10.087, 0.49], [3.61, 2.95, 7.416], [9.474, 6.713, 0.044], [10.127, 3.164, 2.24], [10.009, 10.058, 10.737], [8.15, 5.012, 9.908], [5.742, 6.802, 2.522], [1.098, 2.112, 0.669], [0.805, 4.703, 6.872], [8.728, 8.081, 8.88], [2.57, 7.164, 5.65], [1.932, 0.431, 5.274], [6.793, 3.619, 3.188], [4.04, 9.967, 9.887]], "Ta": [[7.733, 4.345, 8.055], [3.532, 8.863, 0.097], [0.493, 9.759, 10.432], [8.333, 1.44, 7.452], [3.289, 10.199, 5.416], [6.812, 5.608, 3.46], [5.711, 10.977, 10.389], [1.077, 7.294, 4.496], [2.337, 4.222, 7.958], [10.98, 3.152, 6.714], [2.703, 1.289, 3.669], [11.226, 1.466, 2.062], [1.394, 9.349, 2.255], [6.384, 2.454, 1.486], [2.985, 2.684, 0.561], [9.409, 6.491, 9.512]]}}, "structure_relaxed_by_dft": {"cubic_cell_side_angstrom": 11.305, "positions_angstrom": {"Hf": [[9.893, 7.431, 2.124], [9.156, 4.618, 0.709], [9.1, 9.998, 8.741], [0.101, 4.482, 3.268], [6.384, 10.294, 6.143]], "La": [[5.342, 2.892, 5.86], [11.063, 2.104, 9.906], [8.886, 7.655, 6.17], [8.512, 2.2, 4.117], [5.021, 6.797, 6.377], [5.736, 9.228, 2.877], [8.402, 10.738, 1.085], [3.534, 5.626, 2.619], [1.507, 7.684, 7.75], [3.02, 0.552, 8.28], [11.012, 10.521, 5.129], [1.148, 6.021, 11.195]], "O": [[10.867, 5.552, 1.612], [3.735, 2.622, 4.252], [7.545, 10.988, 7.718], [10.466, 4.292, 10.613], [8.366, 8.672, 2.049], [1.975, 4.007, 9.932], [11.185, 9.266, 8.619], [4.651, 3.555, 1.117], [7.427, 10.289, 10.145], [1.079, 0.064, 9.757], [7.296, 6.461, 4.992], [1.673, 5.294, 4.147], [5.34, 9.526, 0.509], [9.612, 0.683, 8.656], [0.031, 7.971, 5.928], [9.468, 9.821, 6.652], [6.615, 8.447, 6.932], [1.855, 9.208, 4.243], [2.417, 9.784, 7.012], [7.102, 1.064, 5.781], [4.725, 8.927, 5.106], [2.077, 4.393, 1.365], [8.941, 5.704, 7.567], [9.96, 1.454, 6.085], [7.345, 2.462, 8.617], [7.874, 3.335, 6.275], [5.069, 5.145, 4.58], [3.525, 6.928, 0.287], [0.116, 8.471, 0.885], [10.444, 3.773, 4.918], [3.864, 11.062, 3.652], [10.014, 1.031, 0.545], [1.622, 7.249, 2.569], [3.274, 1.47, 1.752], [9.746, 3.276, 8.016], [4.545, 0.035, 6.241], [3.367, 1.833, 10.243], [1.029, 2.267, 7.693], [7.659, 3.219, 0.643], [9.888, 0.506, 3.225], [1.899, 8.259, 10.077], [3.368, 8.897, 2.065], [5.919, 1.014, 0.213], [8.35, 5.706, 2.386], [5.315, 0.59, 8.745], [1.013, 2.464, 3.321], [7.22, 9.892, 4.452], [10.58, 6.351, 3.955], [7.026, 1.068, 2.54], [11.246, 6.444, 9.147], [10.975, 8.805, 3.318], [1.04, 11.219, 2.584], [6.004, 4.861, 7.464], [3.206, 5.813, 8.038], [2.016, 10.027, 0.472], [3.615, 2.975, 7.415], [9.342, 6.706, 0.058], [10.039, 3.157, 2.199], [9.943, 9.995, 10.694], [8.023, 4.971, 9.849], [5.694, 6.789, 2.548], [1.051, 2.072, 0.616], [0.846, 4.707, 6.989], [8.754, 7.968, 8.805], [2.601, 7.138, 5.632], [1.908, 0.444, 5.215], [6.666, 3.596, 3.19], [4.037, 9.872, 9.75]], "Ta": [[7.669, 4.291, 8.014], [3.546, 8.781, 0.068], [0.497, 9.706, 10.356], [8.327, 1.412, 7.361], [3.268, 10.148, 5.353], [6.738, 5.576, 3.492], [5.663, 10.927, 10.236], [1.068, 7.221, 4.474], [2.359, 4.172, 8.087], [10.981, 3.149, 6.65], [2.679, 1.3, 3.579], [11.115, 1.437, 2.015], [1.414, 9.268, 2.223], [6.238, 2.451, 1.48], [2.89, 2.768, 0.43], [9.411, 6.365, 9.464]]}}, "run_times": ["melt and quench on the learned potential PET-MAD-S 1.6 (with VASP's single points, to correct its pressure), 6 runs (101 to 102 atoms): 10,010 to 10,894 s each on 4 vCPUs (AMD EPYC).", "r²SCAN+rVV10 relaxation in VASP, 6 runs (101 to 102 atoms): 692 to 9,646 s each on 16 vCPUs (AMD EPYC, Intel Xeon).", "r²SCAN response to a field in VASP, 4 runs (101 to 102 atoms): 1,880 to 5,270 s each on 16 vCPUs (AMD EPYC, Intel Xeon).", "r²SCAN+rVV10 force constants in VASP, 4 runs (101 to 102 atoms): 794 to 1,338 s each on 16 vCPUs (AMD EPYC, Intel Xeon).", "r²SCAN+rVV10 elastic constants in VASP, 6 runs (101 to 102 atoms): 1,462 to 4,185 s each on 16 vCPUs (AMD EPYC, Intel Xeon).", "HSE06 levels in VASP, 4 runs (101 to 102 atoms): 351 to 576 s each on 16 vCPUs (AMD EPYC, Intel Xeon).", "r²SCAN optical spectrum in VASP, 4 runs (101 to 102 atoms): 759 to 1,598 s each on 16 vCPUs (AMD EPYC, Intel Xeon).", "r²SCAN response to a field in VASP (again, by damped steps, as the Born charges had missed their sum rule) (101 atoms): 4,206 s on 16 vCPUs (AMD EPYC)."]}